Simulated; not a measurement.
{"material": "amorphous SiO₂/largely crystalline HfO₂ with an oxide layer of 75% Zr and 25% P", "family": "dipole layers between amorphous silica and largely crystalline hafnia", "design": {"dopant": "P", "codopant": "Zr", "share": 75}, "added_cations_1e14_per_cm2": {"P": 1.81, "Zr": 5.44}, "method": "Learned potentials made this structure. NEP89 quenched the two films, and PET-MAD relaxed them, and then, with every mass set to 25 u, melted the middle of the stack at 5000 K, held it at 3200 K for 4.5 ps, cooled it to 1400 K in 9 ps and then to 100 K, and relaxed it. r²SCAN at 500 eV (PAW, Γ point, dipole correction) then relaxed it for up to 12 steps, towards 0.12 eV/Å. Atoms tagged 0 stayed where the potentials put them, and those tagged 2 moved as one body. The undoped stacks' and crystalline oxides' values were calculated beforehand in the DFT code, with the same PAW files. A threshold shift is the vacuum step of a blank, which is the same stack with a layer of HfO₂, less this stack's. In trials with P alone, no chain of bonds joined the silica to the hafnia in 3 of 16 cells. The shift of such a cell is that of two separate faces with the oxide between them, and not of a bonded gate stack.", "check_against_measurements": "This method missed its check: for six elements, differences between mean shifts were 0.32 V off, where 0.25 was allowed and predicting no change gives 0.44. That supports a large change's direction, and not its size. The other quantities are unchecked. No measured shift was compared for P. No measured shift was compared for Zr.", "limits": "There is no silicon channel, gate metal or fixed charge, and the layer was put at the interface by hand. The potentials have no explicit long-range electrostatics. PET-MAD's energies favour large dipoles more than r²SCAN's do, so it probably exaggerates differences between layers. The slab's free faces can set its gap. The melt's height is fixed by an assumed volume for each oxide, which the added thickness mostly repeats.", "note": "This is one small glass. Its step scatters from glass to glass by 0.6 to 1.2 V, depending on the layer, so only the mean of many is a prediction. A state's shares are as the DFT code divides it among the atoms, and another division would give other shares.", "zero_of_the_shifts": "The blank only adds HfO₂ to HfO₂, which should shift nothing, yet its vacuum step lies 0.26 ± 0.05 V from that of the stack with no layer, for an unknown cause. So the zero of these shifts is unsure by about that much, and those from the blank were mostly more negative than the measured ones. This layer's mean shift is negative from the blank and positive from the stack with no layer, so the calculation doesn't show which way it moves a threshold.", "threshold_shift_of_all_cells_V": {"mean": -0.114, "standard_error": 0.075, "cells": 125, "mean_from_the_stack_with_no_layer": 0.138}, "r2SCAN": {"vacuum_step_hafnia_less_silica_eV": -1.627, "slab_gap_eV": 4.348, "highest_filled_state_shares": {"O": 0.95, "Si": 0.0, "Hf": 0.05, "Zr": 0.0, "P": 0.0}, "lowest_empty_state_shares": {"O": 0.39, "Si": 0.01, "Hf": 0.26, "Zr": 0.34, "P": 0.0}, "threshold_shift_V": -0.198, "largest_force_left_eV_per_angstrom": 0.07, "dopants": {"P": {"effective_coordination_number": 3.96, "oxygen_bond_angstrom": 1.535, "share_of_its_oxygens_on_Si": 0.12, "share_of_its_oxygens_on_Hf": 0.5}, "Zr": {"effective_coordination_number": 4.63, "oxygen_bond_angstrom": 2.037, "share_of_its_oxygens_on_Si": 0.39, "share_of_its_oxygens_on_Hf": 0.35}}, "Si_O_Si_bridges": 43, "oxygens_on_one_Si": 10, "O_O_bonds": 0}, "structure_from_the_learned_potentials": {"cell_angstrom": [10.5, 10.5, 30.0], "elements": "O Si O O O O O O Si Si O O O Si O O O Si O O Si O O O Si Si O Si Si Si Si O O O O O O Si Si O Si O Si O O O O O Si Si O O O Si O O O Si O O Si O Si O O Si Si O O O O O Hf O O O Hf O O O O O O O O O Hf O Hf O O O O O O O Hf O O O O O Hf O Hf O O O Hf O Hf Hf Hf O O O Hf O Hf Hf O O O Hf Hf O Hf O Hf O O Hf O O O Hf O Hf Hf Hf O Hf O O O O O O O O O O O O O Zr O O Zr O Zr O Zr Zr Zr P P O O", "tags": "1100001100011111010100011011000110001000100101011100010010010101011010002121112222112222121221221112211112122222121211112112212221221111121221111111111111111111111111111", "positions_angstrom": [[3.097, 10.219, 12.564], [0.707, 1.247, 9.538], [7.84, 9.416, 5.933], [8.157, 5.403, 7.722], [1.144, 0.239, 6.18], [3.814, 4.537, 5.92], [6.865, 8.735, 10.459], [6.934, 0.882, 9.884], [5.002, 1.686, 6.456], [2.759, 5.348, 6.883], [5.724, 2.92, 5.71], [3.389, 3.232, 12.282], [4.719, 10.193, 10.46], [4.639, 10.416, 12.088], [0.303, 4.139, 12.45], [6.575, 6.841, 12.299], [7.448, 3.324, 9.231], [0.165, 4.11, 10.809], [1.737, 1.59, 8.302], [1.801, 0.808, 15.518], [8.158, 5.497, 6.095], [0.932, 2.723, 5.982], [3.029, 6.828, 6.302], [9.356, 4.819, 10.144], [9.813, 8.217, 11.969], [9.995, 9.21, 8.986], [9.771, 8.433, 10.368], [1.502, 10.315, 12.178], [6.322, 9.556, 6.499], [4.019, 7.942, 6.917], [8.679, 4.283, 8.773], [5.196, 5.709, 10.316], [1.514, 4.956, 10.477], [1.177, 5.092, 6.782], [6.14, 9.698, 8.117], [0.122, 8.522, 5.937], [0.748, 8.87, 12.382], [4.744, 5.787, 8.779], [5.435, 4.437, 6.164], [9.903, 0.354, 9.035], [5.447, 5.734, 11.944], [5.652, 0.36, 5.839], [0.051, 3.935, 6.56], [5.826, 4.196, 12.394], [9.838, 3.474, 7.954], [5.13, 2.8, 10.339], [8.956, 8.503, 7.973], [1.472, 0.324, 10.637], [2.627, 9.965, 15.837], [6.258, 2.253, 9.329], [4.578, 7.365, 8.354], [5.369, 8.294, 6.085], [9.338, 4.465, 5.606], [6.88, 8.434, 12.063], [8.583, 6.984, 5.695], [2.973, 9.179, 6.827], [0.588, 0.737, 13.131], [1.333, 9.26, 6.784], [5.412, 1.902, 8.001], [5.201, 1.395, 12.532], [9.041, 8.372, 6.351], [5.687, 9.33, 12.734], [1.845, 1.586, 6.682], [8.387, 8.825, 12.567], [5.596, 4.886, 7.726], [4.929, 2.884, 11.938], [6.154, 9.966, 9.692], [3.397, 1.702, 6.273], [6.608, 6.08, 17.233], [3.217, 5.222, 8.466], [0.969, 8.95, 8.34], [6.674, 5.241, 5.465], [6.443, 7.771, 24.108], [1.245, 9.584, 20.6], [10.4, 6.033, 24.482], [1.396, 6.016, 20.637], [8.056, 9.86, 19.239], [9.319, 2.566, 20.772], [2.341, 9.529, 24.529], [5.146, 9.52, 24.478], [2.66, 4.274, 22.705], [10.44, 4.284, 22.518], [4.022, 9.581, 20.837], [4.137, 2.283, 20.747], [2.342, 6.023, 24.523], [7.916, 0.774, 22.717], [6.442, 0.772, 24.105], [7.588, 9.525, 24.535], [0.207, 4.401, 20.442], [10.447, 0.776, 22.521], [7.032, 4.006, 18.546], [10.392, 2.536, 24.472], [2.666, 0.774, 22.714], [2.409, 6.532, 16.907], [5.197, 7.766, 22.52], [7.918, 7.779, 22.724], [2.73, 9.562, 19.221], [1.649, 4.293, 18.886], [9.922, 7.293, 18.535], [5.189, 4.27, 22.512], [2.336, 2.528, 24.524], [1.39, 2.66, 20.748], [5.398, 0.679, 20.495], [9.227, 9.383, 20.777], [2.858, 2.731, 19.297], [10.448, 7.79, 22.529], [10.216, 9.425, 15.93], [7.912, 4.28, 22.712], [3.78, 6.023, 22.995], [7.583, 2.525, 24.523], [9.03, 6.029, 23.008], [1.192, 4.277, 24.102], [2.826, 5.946, 18.991], [5.195, 0.767, 22.517], [1.811, 7.774, 19.027], [5.145, 6.016, 24.474], [5.398, 7.636, 20.475], [4.508, 7.962, 18.591], [0.226, 7.676, 20.42], [8.098, 6.028, 18.781], [5.141, 2.524, 24.471], [6.802, 6.39, 20.158], [2.135, 9.451, 17.294], [1.198, 7.779, 24.112], [1.193, 0.778, 24.106], [3.944, 6.263, 20.696], [3.782, 9.524, 23.0], [7.588, 6.022, 24.533], [9.026, 2.529, 22.998], [4.097, 4.268, 18.43], [10.398, 9.537, 24.492], [3.776, 2.524, 22.994], [7.031, 1.241, 19.49], [9.482, 4.439, 18.841], [6.504, 9.437, 20.458], [8.441, 2.665, 18.855], [8.95, 2.428, 16.88], [6.438, 4.273, 24.1], [0.328, 0.912, 20.425], [9.034, 9.529, 23.012], [2.667, 7.776, 22.717], [5.613, 4.21, 17.001], [9.547, 0.746, 18.862], [9.337, 6.092, 20.838], [7.651, 8.196, 18.212], [5.24, 2.074, 16.975], [4.408, 0.432, 18.577], [1.79, 5.645, 14.051], [8.612, 1.644, 14.636], [6.364, 10.217, 17.209], [4.215, 10.444, 16.086], [1.92, 0.97, 19.006], [10.232, 6.636, 15.683], [5.081, 7.738, 15.396], [9.316, 4.005, 14.951], [2.379, 4.881, 12.251], [4.023, 6.114, 12.671], [0.215, 2.57, 10.312], [10.264, 5.548, 14.067], [6.994, 3.442, 15.6], [0.663, 7.823, 16.932], [2.468, 8.607, 14.993], [10.385, 0.576, 14.97], [5.904, 7.975, 17.099], [3.415, 6.624, 15.094], [8.402, 2.9, 15.501], [5.113, 0.6, 17.164], [9.821, 6.717, 12.536], [4.439, 5.036, 15.653]]}, "structure_after_r2SCAN": {"cell_angstrom": [10.5, 10.5, 30.0], "elements": "O Si O O O O O O Si Si O O O Si O O O Si O O Si O O O Si Si O Si Si Si Si O O O O O O Si Si O Si O Si O O O O O Si Si O O O Si O O O Si O O Si O Si O O Si Si O O O O O Hf O O O Hf O O O O O O O O O Hf O Hf O O O O O O O Hf O O O O O Hf O Hf O O O Hf O Hf Hf Hf O O O Hf O Hf Hf O O O Hf Hf O Hf O Hf O O Hf O O O Hf O Hf Hf Hf O Hf O O O O O O O O O O O O O Zr O O Zr O Zr O Zr Zr Zr P P O O", "tags": "1100001100011111010100011011000110001000100101011100010010010101011010002121112222112222121221221112211112122222121211112112212221221111121221111111111111111111111111111", "positions_angstrom": [[3.128, 10.243, 12.545], [0.71, 1.248, 9.537], [7.84, 9.416, 5.933], [8.157, 5.403, 7.722], [1.144, 0.239, 6.18], [3.814, 4.537, 5.92], [6.904, 8.765, 10.45], [6.943, 0.898, 9.882], [5.002, 1.686, 6.456], [2.759, 5.348, 6.883], [5.724, 2.92, 5.71], [3.406, 3.325, 12.264], [4.738, 10.211, 10.454], [4.669, 10.458, 12.075], [0.345, 4.196, 12.453], [6.617, 6.883, 12.282], [7.448, 3.324, 9.231], [0.182, 4.121, 10.816], [1.737, 1.59, 8.302], [1.818, 0.993, 15.443], [8.158, 5.497, 6.095], [0.932, 2.723, 5.982], [3.029, 6.828, 6.302], [9.358, 4.804, 10.15], [9.844, 8.238, 11.963], [9.995, 9.21, 8.986], [9.781, 8.44, 10.368], [1.538, 10.3, 12.145], [6.322, 9.556, 6.499], [4.019, 7.942, 6.917], [8.679, 4.283, 8.773], [5.212, 5.727, 10.311], [1.516, 4.981, 10.455], [1.177, 5.092, 6.782], [6.14, 9.698, 8.117], [0.122, 8.522, 5.937], [0.808, 8.846, 12.351], [4.744, 5.787, 8.779], [5.435, 4.437, 6.164], [9.903, 0.354, 9.035], [5.484, 5.778, 11.932], [5.652, 0.36, 5.839], [0.051, 3.935, 6.56], [5.856, 4.239, 12.382], [9.838, 3.474, 7.954], [5.134, 2.826, 10.332], [8.956, 8.503, 7.973], [1.493, 0.308, 10.61], [2.667, 10.164, 15.775], [6.256, 2.261, 9.325], [4.578, 7.365, 8.354], [5.369, 8.294, 6.085], [9.338, 4.465, 5.606], [6.923, 8.477, 12.052], [8.583, 6.984, 5.695], [2.973, 9.179, 6.827], [0.591, 0.717, 13.075], [1.333, 9.26, 6.784], [5.412, 1.902, 8.001], [5.194, 1.447, 12.527], [9.041, 8.372, 6.351], [5.742, 9.391, 12.718], [1.845, 1.586, 6.682], [8.428, 8.862, 12.571], [5.596, 4.886, 7.726], [4.938, 2.938, 11.928], [6.17, 9.982, 9.686], [3.397, 1.702, 6.273], [6.688, 6.302, 17.187], [3.217, 5.222, 8.466], [0.969, 8.95, 8.34], [6.674, 5.241, 5.465], [6.512, 8.008, 24.058], [1.314, 9.807, 20.544], [10.469, 6.27, 24.432], [1.468, 6.244, 20.602], [8.108, 10.089, 19.212], [9.388, 2.798, 20.739], [2.411, 9.766, 24.479], [5.216, 9.757, 24.428], [2.729, 4.51, 22.655], [10.51, 4.521, 22.468], [4.082, 9.811, 20.78], [4.191, 2.512, 20.695], [2.411, 6.26, 24.473], [7.985, 1.011, 22.668], [6.511, 1.009, 24.055], [7.657, 9.762, 24.485], [0.279, 4.628, 20.393], [10.516, 1.012, 22.472], [7.089, 4.241, 18.526], [10.461, 2.773, 24.422], [2.735, 1.011, 22.664], [2.486, 6.727, 16.86], [5.266, 8.002, 22.47], [7.988, 8.015, 22.674], [2.79, 9.782, 19.162], [1.717, 4.527, 18.844], [9.997, 7.49, 18.488], [5.258, 4.507, 22.462], [2.405, 2.765, 24.474], [1.462, 2.887, 20.698], [5.443, 0.907, 20.448], [9.293, 9.616, 20.733], [2.915, 2.952, 19.248], [10.518, 8.027, 22.479], [10.262, 9.589, 15.913], [7.982, 4.517, 22.662], [3.849, 6.26, 22.945], [7.652, 2.762, 24.474], [9.1, 6.265, 22.958], [1.261, 4.514, 24.052], [2.906, 6.17, 18.954], [5.264, 1.004, 22.467], [1.883, 7.99, 18.976], [5.214, 6.253, 24.424], [5.474, 7.874, 20.424], [4.594, 8.182, 18.534], [0.3, 7.899, 20.372], [8.167, 6.25, 18.756], [5.21, 2.76, 24.421], [6.872, 6.623, 20.134], [2.187, 9.663, 17.239], [1.267, 8.015, 24.062], [1.262, 1.014, 24.056], [4.02, 6.506, 20.648], [3.851, 9.761, 22.95], [7.657, 6.258, 24.483], [9.095, 2.766, 22.948], [4.166, 4.494, 18.376], [10.467, 9.773, 24.443], [3.846, 2.761, 22.944], [7.075, 1.472, 19.449], [9.549, 4.648, 18.793], [6.57, 9.678, 20.43], [8.485, 2.889, 18.842], [8.932, 2.544, 16.881], [6.507, 4.51, 24.05], [0.398, 1.133, 20.381], [9.104, 9.766, 22.962], [2.736, 8.013, 22.667], [5.691, 4.431, 16.966], [9.606, 0.971, 18.842], [9.405, 6.317, 20.784], [7.716, 8.418, 18.199], [5.311, 2.292, 16.901], [4.463, 0.661, 18.514], [1.854, 5.754, 14.025], [8.612, 1.79, 14.612], [6.411, 10.433, 17.143], [4.246, 10.677, 16.024], [1.978, 1.193, 18.952], [10.303, 6.809, 15.64], [5.112, 7.928, 15.363], [9.481, 4.076, 15.007], [2.409, 4.981, 12.211], [4.07, 6.195, 12.648], [0.249, 2.576, 10.328], [10.345, 5.64, 14.08], [7.088, 3.681, 15.554], [0.742, 7.999, 16.885], [2.505, 8.793, 14.948], [10.406, 0.714, 14.912], [5.986, 8.196, 17.038], [3.474, 6.794, 15.04], [8.455, 3.04, 15.491], [5.162, 0.82, 17.097], [9.838, 6.735, 12.516], [4.521, 5.237, 15.607]]}, "run_times": ["melt and quench of 2 cells with the learned potential PET-MAD, 64 runs (169 atoms): 2,249 to 5,240 s each on 4 vCPUs (AMD EPYC, Intel Xeon).", "r²SCAN relaxation, 126 runs (169 atoms): 118 to 813 s each on 16 vCPUs (AMD EPYC, Intel Xeon).", "HSE06 single point, 3 runs (169 atoms): 500 to 731 s each on 16 vCPUs (AMD EPYC)."]}